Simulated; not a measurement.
{"formula": "CrTi2F9", "space_group": "C2", "property": "magnetic ordering temperature, exchange couplings and magnons", "method": {"name": "r²SCAN+U (U = 1 eV on Cr and 1.4 eV on Ti) fit to collinear orders' energies, with a classical Monte Carlo", "program": "The DFT code and UppASD 6.0.2", "known_error": "On oxides and fluorides with a U it was mostly too low, and came within a quarter of the measured ordering temperature for 7 of 9 in our first test but only 1 of 11 in a second, where it gave 0.1 to 2 times the measured one, and it was far too high for a ferromagnetic iodide."}, "notes": ["The couplings are from the energies of collinear orders, with the relaxed crystal held. 25 runs were made, in cells of up to 24 atoms. The k-meshes have 24 to 48 points.", "In a ferrimagnet the Curie–Weiss temperature describes only the susceptibility far above the transition, and says little about the transition itself.", "The Curie–Weiss temperature is much rougher than an ordering temperature, and can have the wrong sign where couplings compete.", "A coupling's neighbours are the number of such pairs that an atom of its first site has, on average.", "With a U the couplings and magnons may still be too strong. Classical spins order too low, which can hide that in the temperature.", "The remaining notes are on the crystal's structure and ground state.", "In our tests on five chlorides and bromides, the gap in r²SCAN with a U was up to 1.5 eV too narrow. We have tested no fluoride, whose gap may be several eV too narrow.", "r²SCAN+U can choose the wrong magnetic order, or give one to a crystal that really has none.", "With a U, an order of the d orbitals can distort a crystal far more than it really does."], "values": {"curie_temperature_K": 53, "mean_field_temperature_K": 88, "curie_weiss_temperature_K": -55, "model_keeps_the_order": true, "magnon_bandwidth_meV": 57, "spin_wave_stiffness_meV_Å2": 250, "exchange_stiffness_pJ_per_m": 0.56, "mean_spins_with_what_they_induce_μB": {"Cr": 3.0, "Ti": 1.0}, "chief_couplings": [{"pair": "Cr–Ti", "distance_Å": 3.86, "neighbours": 2, "spins": "opposed", "J_meV": 0.54}, {"pair": "Cr–Ti", "distance_Å": 3.89, "neighbours": 4, "spins": "opposed", "J_meV": -6.93}, {"pair": "Cr–Ti", "distance_Å": 5.53, "neighbours": 2, "spins": "opposed", "J_meV": 0.05}, {"pair": "Cr–Ti", "distance_Å": 5.55, "neighbours": 2, "spins": "opposed", "J_meV": -0.44}, {"pair": "Cr–Ti", "distance_Å": 5.55, "neighbours": 2, "spins": "opposed", "J_meV": 0.02}, {"pair": "Cr–Ti", "distance_Å": 6.73, "neighbours": 2, "spins": "opposed", "J_meV": -0.03}, {"pair": "Ti–Ti", "distance_Å": 3.93, "neighbours": 2, "spins": "parallel", "J_meV": 1.78}, {"pair": "Ti–Ti", "distance_Å": 3.95, "neighbours": 1, "spins": "parallel", "J_meV": 3.73}, {"pair": "Ti–Ti", "distance_Å": 5.48, "neighbours": 2, "spins": "parallel", "J_meV": 0.04}, {"pair": "Ti–Ti", "distance_Å": 5.52, "neighbours": 2, "spins": "parallel", "J_meV": -0.32}, {"pair": "Ti–Ti", "distance_Å": 5.52, "neighbours": 2, "spins": "parallel", "J_meV": -0.05}, {"pair": "Cr–Cr", "distance_Å": 5.51, "neighbours": 2, "spins": "parallel", "J_meV": -0.21}, {"pair": "Cr–Cr", "distance_Å": 5.51, "neighbours": 4, "spins": "parallel", "J_meV": -0.05}]}, "structure": {"cell": {"a": 9.56, "b": 5.506, "c": 6.759, "beta": 90.37}, "sites": [["Cr", "2a", 0, 0, 0], ["Ti", "4c", 0.1666, 0.5024, 0.3289], ["F", "2b", 0, 0.5088, 0.5], ["F", "4c", 0.0829, 0.2409, 0.1624], ["F", "4c", 0.0842, 0.7491, 0.1613], ["F", "4c", 0.1611, 0.997, 0.8375], ["F", "4c", 0.2499, 0.2683, 0.502]], "relaxed_in": "r²SCAN+U (U = 1 eV on Cr and 1.4 eV on Ti)", "starting_structure": "a calculated one, made by putting other elements into a structure from the Materials Project or the Crystallography Open Database and relaxing it with the learned potential PET-OMat"}, "ground_state": {"method": "r²SCAN+U", "program": "dft", "energy_above_hull_meV_per_atom": 13, "magnetic_order": "ferrimagnetic"}, "notes_on_the_results": {"notes": ["They are fitted to E = −Σ J e·e over pairs of unit vectors, so a positive J favours parallel spins. There are 16 couplings, out to 6.7 Å, which take in those of longer bonds. Of the couplings, 2 are too small to tell from none, and taken as none. The fit misses the energies by 0.01 meV per spin, where those energies span 23 meV per spin.", "All of one atom's couplings add up to: Cr +26.8, Ti +20.3 meV. In such a sum each counts as positive where it favours this order. In the model, parallel spins lie 18 meV per spin above this order, with the structure held.", "In the model this order is stable against every small turn, so no spiral, canting or other order lies lower.", "The magnons are from linear spin-wave theory without anisotropy. Their stiffness is the geometric mean of three principal values that run from 130 to 510 meV Å².", "With the same couplings, quantum spins that all had one S would have mean-field and Curie–Weiss temperatures (S + 1)/S times as large as these classical ones. But the model's moments differ in size, and if the real spins do too, no such factor holds.", "The remaining notes are on the crystal's structure and ground state.", "The crystal's relaxation began in space group P-3m1 with 12 atoms in the primitive cell, and didn't keep that symmetry."]}, "run_times": {"this_property": ["r²SCAN+U single point, 6 runs (spin-polarised): from 19 s (12 atoms, 48 k-points) to 53 s (24 atoms, 24 k-points) on 4 vCPUs (AMD EPYC), summing to 3.1 min.", "r²SCAN+U single point, 19 runs (24 atoms, spin-polarised): from 13 s (24 k-points) to 27 s (36 k-points) on 16 vCPUs (AMD EPYC), summing to 5.7 min.", "UppASD, classical Heisenberg Monte Carlo temperature scan with the model's ground state and spin waves (3 spins and 26 couplings per cell, supercells of some thousands of spins): 16 s on 16 vCPUs (Intel Xeon).", "Together these used 1.8 vCPU-hours."]}}